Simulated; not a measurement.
{"series": "The hop of an interstitial Br in crystals with a gap, at the charge -1", "what_changes": "the host", "about": "These values are gathered from the members' own records, and the series may have further members that aren't given here. A pair of members is compared in the methods that have both. The methods disagree on it if two put it in opposite orders, each by more than any stated margin, and it's otherwise too close to tell if one is within that margin. Signs are counted likewise. A percentage is null where the mean size is within the margin. Agreement between methods doesn't show that they're right.", "quantities": [{"quantity": "the migration volume, in Å³", "methods_and_checks": ["Plane-wave PAW DFT, from supercells' stresses, with each method on its own lattice. This kind missed its check against measurements. The main methods missed five measured migration volumes, all small, by 93% of their mean size on average. Only one was in a host with a gap, germanium, where r²SCAN has the right sign but over twice the size. No saddle's anisotropy was checked. A migration volume can depend on the supercell's size, mostly in oxides and Ge. In r²SCAN a larger supercell changed 13 of 77 migration volumes by over 10% and 0.5 Å³, with a median of 19% among those. Ten of them were among the 32 in oxides, and two among the five in Ge."], "members": [{"member": "In0.5Ga0.5As ordered in (001) planes", "r²SCAN": 8.4, "HSE06": 8.0, "PBEsol": 8.5}, {"member": "SiGe ordered as zinc blende", "note": "The atom that moves most is Si.", "r²SCAN": 2.0, "HSE06": 1.2}, {"member": "anatase TiO2", "note": "The atom that moves most is O. In its lowest form the added Br has taken a site of O, and the lattice nearby has made room for the O that it ousted."}, {"member": "diamond", "note": "The atom that moves most is C. In its lowest form the added Br has taken a site of C, and the lattice nearby has made room for the C that it ousted."}, {"member": "fluorite-type CaF2", "note": "In its lowest form the added Br has taken a site of F, and the atom between the sites is the F that it ousted.", "r²SCAN": -6.1, "DD-r²SCAN": -6.5}, {"member": "hexagonal La2O3"}, {"member": "quartz-type GeO2"}, {"member": "rhombohedral LaAlO3", "note": "In its lowest form the added Br has taken a site of O, and the lattice nearby has made room for the O that it ousted."}, {"member": "rutile GeO2", "note": "The atom that moves most is O. In its lowest form the added Br has taken a site of O, and the lattice nearby has made room for the O that it ousted."}, {"member": "wurtzite BeO", "note": "The atom that moves most is O. In its lowest form the added Br has taken a site of O, and the lattice nearby has made room for the O that it ousted."}, {"member": "wurtzite ZnO", "note": "The atom that moves most is O. In its lowest form the added Br has taken a site of O, and the lattice nearby has made room for the O that it ousted."}, {"member": "zinc-blende AlAs", "r²SCAN": 1.2, "HSE06": 1.2, "PBEsol": 0.4}, {"member": "zinc-blende BAs", "note": "The atom that moves most is As.", "r²SCAN": -0.3, "HSE06": -0.4, "PBEsol": 0.0}, {"member": "zinc-blende BN", "note": "The atom that moves most is N. In its lowest form the added Br has taken a site of N, and the lattice nearby has made room for the N that it ousted.", "r²SCAN": -2.4, "HSE06": -2.3}, {"member": "zinc-blende CdTe", "r²SCAN": -13.1, "HSE06": -11.4, "PBEsol": -12.8}, {"member": "zinc-blende GaAs", "r²SCAN": 5.6, "HSE06": 5.6, "PBEsol": 6.6}, {"member": "zinc-blende ZnSe", "note": "In PBEsol the saddle's structure lies level with the lowest form or below it, so there the hop's values are only differences between these two structures.", "r²SCAN": -8.5, "HSE06": -8.1, "PBEsol": -9.4}, {"member": "zinc-blende ZnTe", "r²SCAN": -4.8, "HSE06": -4.4, "PBEsol": -6.9}, {"member": "α-Al2O3", "note": "The atom that moves most is O. In its lowest form the added Br has taken a site of O, and the lattice nearby has made room for the O that it ousted."}]}]}